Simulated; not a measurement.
{"material": "amorphous Hf₀.₇B₀.₃O₁.₈₅ on 4H-SiC", "family": "amorphous insulators on GaN and silicon carbide", "design": {"channel": "4H-SiC", "host": "Hf", "guest": "B", "share": 0.3, "nitrogen": 0}, "what": "one periodic stack of amorphous Hf₀.₇B₀.₃O₁.₈₅ and 4H-SiC(0001), with two interfaces", "formula": "Hf24B10C120H24O75Si120", "method": "Quenched from the melt with the learned potential PET-MAD, and partly relaxed in r²SCAN with the channel's inner planes held. The barriers use this stack's line-up, HSE06 edges for the channel, and dielectric-dependent PBE0 edges for the vibrating glass. The channel is two mirrored halves, whose backs are capped with hydrogen and face each other across a gap.", "check_against_measurements": {"summary": "Barriers for holes were compared with 18 photoemission values from three groups, mostly of simple oxides on GaN. A change of insulator within one group's values was 0.63 eV off, against 1.03 eV for predicting no change, but among the metal oxides alone it was hardly better than predicting no change. Barriers for electrons failed the same check (1.6 eV off, no better than no change), and oxynitrides, the interface's own dipole and the other properties are unchecked.", "properties": {"barrier for holes": {"bar": "missed, with an error in a change of 0.63 eV, where 0.5 was allowed and predicting no change gives 1.03", "least_change_taken_as_resolved": "0.65 eV"}}, "failed": {"barrier for electrons": "an error in a change of 1.63 eV, against a bar of 0.50 and 1.60 for predicting no change"}}, "known_limit": "Against 12 measured cases on GaN and SiC, ten of this method's conduction edges were within about 0.8 eV, as often high as low. MgO's was about 3 eV too low, and that of an oxide of Al and Ti 1.5 eV too high. So a change in the barrier for electrons between insulators was no better than predicting none.", "caveats": ["By our own rule, a cell is partly crystallised if its cations' strongest Bragg peak is over half a perfect crystal's. Glassy ones have 0.15 to 0.4 of it, and some lie between.", "The hybrid's gaps of these glasses can miss those of real films by about 2 eV either way. Silica's is 9.9 eV against a measured 8.9 (Afanas'ev and Stesmans, 2000), and MgO's barriers on GaN are 2.3 eV for holes and 0.1 for electrons, against a measured 1.2 and 2.8 (Supardan and colleagues, 2019)."], "against_photoemission": "This very pair wasn't compared. In the check's HfO₂ on 4H-SiC, the insulator's conduction edge over the channel's valence edge is 0.23 eV above one group's measured value, and the barrier for holes is 0.57 eV above one group's measured value. This design may miss by another amount.", "quench_ps": 13.8, "partly_crystallised": false, "strongest_bragg_peak_of_the_cations": 0.196, "barriers_ev": {"electrons": 1.614, "holes": 2.06}, "r2scan_gap_at_one_k_point_ev": 1.867, "largest_force_left_ev_angstrom": 0.09, "structure_from_learned_potential": {"lattice_angstrom": [[9.228, 5.328, 0.0], [-9.228, 5.328, 0.0], [0.0, 0.0, 44.41]], "sites_fractional": [["Si", 0.0006, 0.5021, 0.6164], ["Si", 0.1657, 0.8342, 0.6192], ["Si", 0.9999, 0.0058, 0.6175], ["Si", 0.1659, 0.3405, 0.6159], ["Si", 0.3373, 0.676, 0.6187], ["Si", 0.3282, 0.1704, 0.6147], ["Si", 0.5034, 0.5058, 0.6183], ["Si", 0.6693, 0.8367, 0.6184], ["Si", 0.4971, 0.0084, 0.6174], ["Si", 0.6678, 0.3378, 0.6157], ["Si", 0.8365, 0.6732, 0.6169], ["Si", 0.8261, 0.1646, 0.6174], ["C", 0.168, 0.6703, 0.6034], ["C", 0.3284, 0.0013, 0.603], ["C", 0.1638, 0.1719, 0.6021], ["C", 0.3363, 0.5072, 0.604], ["C", 0.5035, 0.8415, 0.6043], ["C", 0.4988, 0.3373, 0.6028], ["C", 0.6684, 0.6706, 0.6031], ["C", 0.8328, 0.0014, 0.6031], ["C", 0.6641, 0.1696, 0.6022], ["C", 0.8351, 0.5055, 0.603], ["C", 0.0028, 0.839, 0.6039], ["C", 0.9959, 0.3335, 0.6029], ["Si", 0.1672, 0.6676, 0.5608], ["Si", 0.3321, 0.9995, 0.5604], ["Si", 0.1657, 0.1673, 0.5599], ["Si", 0.3343, 0.5018, 0.5609], ["Si", 0.5009, 0.835, 0.5611], ["Si", 0.4998, 0.3343, 0.5603], ["Si", 0.6669, 0.6674, 0.5606], ["Si", 0.833, 0.9998, 0.5606], ["Si", 0.666, 0.1666, 0.5602], ["Si", 0.8338, 0.5011, 0.5603], ["Si", 0.0008, 0.8344, 0.5609], ["Si", 0.9989, 0.333, 0.5604], ["C", 0.1667, 0.5, 0.5463], ["C", 0.3333, 0.8333, 0.5463], ["C", 0.1667, 1.0, 0.5463], ["C", 0.3333, 0.3333, 0.5463], ["C", 0.5, 0.6667, 0.5463], ["C", 0.5, 0.1667, 0.5463], ["C", 0.6667, 0.5, 0.5463], ["C", 0.8333, 0.8333, 0.5463], ["C", 0.6667, 1.0, 0.5463], ["C", 0.8333, 0.3333, 0.5463], ["C", 0.0, 0.6667, 0.5463], ["C", 0.0, 0.1667, 0.5463], ["Si", 0.1667, 0.5, 0.5037], ["Si", 0.3333, 0.8333, 0.5037], ["Si", 0.1667, 1.0, 0.5037], ["Si", 0.3333, 0.3333, 0.5037], ["Si", 0.5, 0.6667, 0.5037], ["Si", 0.5, 0.1667, 0.5037], ["Si", 0.6667, 0.5, 0.5037], ["Si", 0.8333, 0.8333, 0.5037], ["Si", 0.6667, 1.0, 0.5037], ["Si", 0.8333, 0.3333, 0.5037], ["Si", 0.0, 0.6667, 0.5037], ["Si", 0.0, 0.1667, 0.5037], ["C", 0.1667, 0.6667, 0.4895], ["C", 0.3333, 0.0, 0.4895], ["C", 0.1667, 0.1667, 0.4895], ["C", 0.3333, 0.5, 0.4895], ["C", 0.5, 0.8333, 0.4895], ["C", 0.5, 0.3333, 0.4895], ["C", 0.6667, 0.6667, 0.4895], ["C", 0.8333, 0.0, 0.4895], ["C", 0.6667, 0.1667, 0.4895], ["C", 0.8333, 0.5, 0.4895], ["C", 0.0, 0.8333, 0.4895], ["C", 0.0, 0.3333, 0.4895], ["Si", 0.1667, 0.6667, 0.447], ["Si", 0.3333, 0.0, 0.447], ["Si", 0.1667, 0.1667, 0.447], ["Si", 0.3333, 0.5, 0.447], ["Si", 0.5, 0.8333, 0.447], ["Si", 0.5, 0.3333, 0.447], ["Si", 0.6667, 0.6667, 0.447], ["Si", 0.8333, 0.0, 0.447], ["Si", 0.6667, 0.1667, 0.447], ["Si", 0.8333, 0.5, 0.447], ["Si", 0.0, 0.8333, 0.447], ["Si", 0.0, 0.3333, 0.447], ["C", 1.0, 0.5, 0.4329], ["C", 0.1667, 0.8333, 0.4329], ["C", 0.0, 0.0, 0.4329], ["C", 0.1667, 0.3333, 0.4329], ["C", 0.3333, 0.6667, 0.4329], ["C", 0.3333, 0.1667, 0.4329], ["C", 0.5, 0.5, 0.4329], ["C", 0.6667, 0.8333, 0.4329], ["C", 0.5, 1.0, 0.4329], ["C", 0.6667, 0.3333, 0.4329], ["C", 0.8333, 0.6667, 0.4329], ["C", 0.8333, 0.1667, 0.4329], ["Si", 1.0, 0.5, 0.3903], ["Si", 0.1667, 0.8333, 0.3903], ["Si", 0.0, 0.0, 0.3903], ["Si", 0.1667, 0.3333, 0.3903], ["Si", 0.3333, 0.6667, 0.3903], ["Si", 0.3333, 0.1667, 0.3903], ["Si", 0.5, 0.5, 0.3903], ["Si", 0.6667, 0.8333, 0.3903], ["Si", 0.5, 1.0, 0.3903], ["Si", 0.6667, 0.3333, 0.3903], ["Si", 0.8333, 0.6667, 0.3903], ["Si", 0.8333, 0.1667, 0.3903], ["C", 0.1667, 0.6667, 0.3761], ["C", 0.3333, 0.0, 0.3761], ["C", 0.1667, 0.1667, 0.3761], ["C", 0.3333, 0.5, 0.3761], ["C", 0.5, 0.8333, 0.3761], ["C", 0.5, 0.3333, 0.3761], ["C", 0.6667, 0.6667, 0.3761], ["C", 0.8333, 0.0, 0.3761], ["C", 0.6667, 0.1667, 0.3761], ["C", 0.8333, 0.5, 0.3761], ["C", 0.0, 0.8333, 0.3761], ["C", 0.0, 0.3333, 0.3761], ["H", 0.1667, 0.6667, 0.352], ["H", 0.3333, 0.0, 0.352], ["H", 0.1667, 0.1667, 0.352], ["H", 0.3333, 0.5, 0.352], ["H", 0.5, 0.8333, 0.352], ["H", 0.5, 0.3333, 0.352], ["H", 0.6667, 0.6667, 0.352], ["H", 0.8333, 0.0, 0.352], ["H", 0.6667, 0.1667, 0.352], ["H", 0.8333, 0.5, 0.352], ["H", 0.0, 0.8333, 0.352], ["H", 0.0, 0.3333, 0.352], ["Si", 0.0004, 0.4989, 0.9996], ["Si", 0.1608, 0.8253, 0.9989], ["Si", 0.998, 0.997, 0.0002], ["Si", 0.1656, 0.3303, 0.9996], ["Si", 0.33, 0.6654, 0.998], ["Si", 0.337, 0.169, 0.0022], ["Si", 0.5035, 0.4995, 0.0002], ["Si", 0.6703, 0.8314, 0.9995], ["Si", 0.4993, 0.998, 0.0071], ["Si", 0.6659, 0.3397, 0.9992], ["Si", 0.8272, 0.6602, 0.9991], ["Si", 0.836, 0.1628, 0.9985], ["C", 0.1662, 0.6644, 0.0143], ["C", 0.3306, 0.9955, 0.0138], ["C", 0.166, 0.1643, 0.0145], ["C", 0.3333, 0.4999, 0.0124], ["C", 0.5003, 0.8308, 0.0131], ["C", 0.5006, 0.3329, 0.0159], ["C", 0.6665, 0.667, 0.0151], ["C", 0.8333, 0.9992, 0.0144], ["C", 0.6679, 0.1678, 0.0117], ["C", 0.835, 0.4988, 0.0144], ["C", 0.9972, 0.8297, 0.013], ["C", 0.9985, 0.3306, 0.0136], ["Si", 0.1659, 0.6657, 0.0564], ["Si", 0.3322, 0.9988, 0.0573], ["Si", 0.1663, 0.1667, 0.0568], ["Si", 0.333, 0.4999, 0.0558], ["Si", 0.4998, 0.8318, 0.057], ["Si", 0.5005, 0.3342, 0.0573], ["Si", 0.6671, 0.6669, 0.0568], ["Si", 0.8339, 1.0, 0.0567], ["Si", 0.6679, 0.168, 0.0567], ["Si", 0.8338, 0.5004, 0.0565], ["Si", 0.9988, 0.832, 0.0561], ["Si", 0.9998, 0.3328, 0.0563], ["C", 0.1667, 0.5, 0.0707], ["C", 0.3333, 0.8333, 0.0707], ["C", 0.1667, 1.0, 0.0707], ["C", 0.3333, 0.3333, 0.0707], ["C", 0.5, 0.6667, 0.0707], ["C", 0.5, 0.1667, 0.0707], ["C", 0.6667, 0.5, 0.0707], ["C", 0.8333, 0.8333, 0.0707], ["C", 0.6667, 1.0, 0.0707], ["C", 0.8333, 0.3333, 0.0707], ["C", 0.0, 0.6667, 0.0707], ["C", 0.0, 0.1667, 0.0707], ["Si", 0.1667, 0.5, 0.1134], ["Si", 0.3333, 0.8333, 0.1134], ["Si", 0.1667, 1.0, 0.1134], ["Si", 0.3333, 0.3333, 0.1134], ["Si", 0.5, 0.6667, 0.1134], ["Si", 0.5, 0.1667, 0.1134], ["Si", 0.6667, 0.5, 0.1134], ["Si", 0.8333, 0.8333, 0.1134], ["Si", 0.6667, 1.0, 0.1134], ["Si", 0.8333, 0.3333, 0.1134], ["Si", 0.0, 0.6667, 0.1134], ["Si", 0.0, 0.1667, 0.1134], ["C", 0.1667, 0.6667, 0.1276], ["C", 0.3333, 0.0, 0.1276], ["C", 0.1667, 0.1667, 0.1276], ["C", 0.3333, 0.5, 0.1276], ["C", 0.5, 0.8333, 0.1276], ["C", 0.5, 0.3333, 0.1276], ["C", 0.6667, 0.6667, 0.1276], ["C", 0.8333, 0.0, 0.1276], ["C", 0.6667, 0.1667, 0.1276], ["C", 0.8333, 0.5, 0.1276], ["C", 0.0, 0.8333, 0.1276], ["C", 0.0, 0.3333, 0.1276], ["Si", 0.1667, 0.6667, 0.1701], ["Si", 0.3333, 0.0, 0.1701], ["Si", 0.1667, 0.1667, 0.1701], ["Si", 0.3333, 0.5, 0.1701], ["Si", 0.5, 0.8333, 0.1701], ["Si", 0.5, 0.3333, 0.1701], ["Si", 0.6667, 0.6667, 0.1701], ["Si", 0.8333, 0.0, 0.1701], ["Si", 0.6667, 0.1667, 0.1701], ["Si", 0.8333, 0.5, 0.1701], ["Si", 0.0, 0.8333, 0.1701], ["Si", 0.0, 0.3333, 0.1701], ["C", 1.0, 0.5, 0.1841], ["C", 0.1667, 0.8333, 0.1841], ["C", 0.0, 0.0, 0.1841], ["C", 0.1667, 0.3333, 0.1841], ["C", 0.3333, 0.6667, 0.1841], ["C", 0.3333, 0.1667, 0.1841], ["C", 0.5, 0.5, 0.1841], ["C", 0.6667, 0.8333, 0.1841], ["C", 0.5, 1.0, 0.1841], ["C", 0.6667, 0.3333, 0.1841], ["C", 0.8333, 0.6667, 0.1841], ["C", 0.8333, 0.1667, 0.1841], ["Si", 1.0, 0.5, 0.2268], ["Si", 0.1667, 0.8333, 0.2268], ["Si", 0.0, 0.0, 0.2268], ["Si", 0.1667, 0.3333, 0.2268], ["Si", 0.3333, 0.6667, 0.2268], ["Si", 0.3333, 0.1667, 0.2268], ["Si", 0.5, 0.5, 0.2268], ["Si", 0.6667, 0.8333, 0.2268], ["Si", 0.5, 1.0, 0.2268], ["Si", 0.6667, 0.3333, 0.2268], ["Si", 0.8333, 0.6667, 0.2268], ["Si", 0.8333, 0.1667, 0.2268], ["C", 0.1667, 0.6667, 0.241], ["C", 0.3333, 0.0, 0.241], ["C", 0.1667, 0.1667, 0.241], ["C", 0.3333, 0.5, 0.241], ["C", 0.5, 0.8333, 0.241], ["C", 0.5, 0.3333, 0.241], ["C", 0.6667, 0.6667, 0.241], ["C", 0.8333, 0.0, 0.241], ["C", 0.6667, 0.1667, 0.241], ["C", 0.8333, 0.5, 0.241], ["C", 0.0, 0.8333, 0.241], ["C", 0.0, 0.3333, 0.241], ["H", 0.1667, 0.6667, 0.2651], ["H", 0.3333, 0.0, 0.2651], ["H", 0.1667, 0.1667, 0.2651], ["H", 0.3333, 0.5, 0.2651], ["H", 0.5, 0.8333, 0.2651], ["H", 0.5, 0.3333, 0.2651], ["H", 0.6667, 0.6667, 0.2651], ["H", 0.8333, 0.0, 0.2651], ["H", 0.6667, 0.1667, 0.2651], ["H", 0.8333, 0.5, 0.2651], ["H", 0.0, 0.8333, 0.2651], ["H", 0.0, 0.3333, 0.2651], ["O", 0.5925, 0.9955, 0.7764], ["O", 0.3256, 0.6813, 0.9617], ["O", 0.1225, 0.0753, 0.7204], ["Hf", 0.7801, 0.0231, 0.6903], ["O", 0.9633, 0.7974, 0.7938], ["O", 0.848, 0.6851, 0.6545], ["O", 0.8009, 0.6629, 0.7556], ["O", 0.1545, 0.8115, 0.9626], ["O", 0.7616, 0.5354, 0.7006], ["O", 0.6488, 0.494, 0.9209], ["Hf", 0.5435, 0.8601, 0.8695], ["Hf", 0.9901, 0.6608, 0.6875], ["O", 0.157, 0.0491, 0.7744], ["O", 0.3484, 0.6994, 0.655], ["Hf", 0.5328, 0.1087, 0.8048], ["O", 0.8361, 0.315, 0.9072], ["B", 0.3914, 0.4395, 0.7094], ["Hf", 0.4929, 0.2077, 0.6773], ["O", 0.3168, 0.1763, 0.6521], ["O", 0.7621, 0.1127, 0.7267], ["O", 0.9078, 0.4376, 0.7076], ["O", 0.5533, 0.9703, 0.8338], ["B", 0.4229, 0.2464, 0.8348], ["O", 0.0684, 0.6578, 0.8883], ["Hf", 0.1509, 0.1774, 0.6816], ["Hf", 0.8836, 0.8458, 0.8584], ["O", 0.3623, 0.6799, 0.8686], ["O", 0.6775, 0.3403, 0.8707], ["O", 0.1999, 0.0116, 0.9098], ["Hf", 0.1637, 0.2111, 0.873], ["O", 0.0148, 0.4978, 0.9624], ["O", 0.1256, 0.6004, 0.8209], ["Hf", 0.5603, 0.0493, 0.7346], ["O", 0.3495, 0.0991, 0.8302], ["O", 0.3369, 0.1641, 0.9659], ["Hf", 0.6651, 0.8853, 0.7985], ["O", 0.6621, 0.96, 0.9045], ["O", 0.5423, 0.3173, 0.8179], ["Hf", 0.9561, 0.8961, 0.7462], ["O", 0.4016, 0.3629, 0.7637], ["B", 0.0096, 0.7041, 0.8673], ["O", 0.6437, 0.2808, 0.7125], ["Hf", 0.084, 0.4287, 0.6877], ["O", 0.4573, 0.1326, 0.9077], ["Hf", 0.9961, 0.3367, 0.9333], ["O", 0.9119, 0.4127, 0.8577], ["Hf", 0.1517, 0.5408, 0.8625], ["O", 0.5336, 0.6917, 0.7833], ["O", 0.1634, 0.8219, 0.657], ["Hf", 0.6817, 0.668, 0.6831], ["O", 0.9956, 0.0018, 0.9629], ["O", 0.8661, 0.8688, 0.8999], ["B", 0.8104, 0.3542, 0.8803], ["O", 0.5295, 0.4983, 0.9647], ["O", 0.0321, 0.7933, 0.7197], ["Hf", 0.5119, 0.3313, 0.8983], ["O", 0.3831, 0.0469, 0.7076], ["O", 0.4743, 0.0239, 0.6541], ["O", 0.7998, 0.1426, 0.6533], ["O", 0.1508, 0.6617, 0.7684], ["O", 0.7185, 0.5772, 0.8029], ["Hf", 0.1838, 0.1479, 0.9396], ["B", 0.0706, 0.6058, 0.794], ["Hf", 0.7665, 0.433, 0.8272], ["O", 0.2937, 0.8892, 0.7916], ["O", 0.3555, 0.8444, 0.7415], ["O", 0.0036, 0.5003, 0.6533], ["O", 0.309, 0.3023, 0.9093], ["O", 0.6968, 0.8335, 0.844], ["O", 0.7371, 0.2563, 0.8084], ["O", 0.1525, 0.3125, 0.9627], ["B", 0.328, 0.0058, 0.9088], ["O", 0.1683, 0.6437, 0.7002], ["B", 0.6622, 0.5015, 0.9526], ["O", 0.4778, 0.149, 0.7635], ["B", 0.271, 0.7988, 0.7663], ["O", 0.0086, 0.0216, 0.6545], ["O", 0.5249, 0.5204, 0.6551], ["Hf", 0.1945, 0.6983, 0.9316], ["O", 0.3315, 0.8784, 0.9092], ["O", 0.7966, 0.632, 0.9634], ["O", 0.1654, 0.3477, 0.6529], ["O", 0.2644, 0.4354, 0.7069], ["B", 0.8529, 0.6532, 0.7852], ["Hf", 0.3422, 0.8335, 0.687], ["O", 0.8435, 0.1574, 0.9612], ["O", 0.0191, 0.1656, 0.9113], ["Hf", 0.1558, 0.9426, 0.8118], ["Hf", 0.8118, 0.9696, 0.9311], ["O", 0.9928, 0.212, 0.6962], ["O", 0.6828, 0.8299, 0.6556], ["O", 0.0504, 0.0419, 0.8441], ["O", 0.5239, 0.5592, 0.718], ["O", 0.1447, 0.3572, 0.8542], ["O", 0.6822, 0.8441, 0.9633], ["O", 0.1513, 0.5013, 0.9108], ["O", 0.5504, 0.9122, 0.6994], ["O", 0.9202, 0.5562, 0.7921], ["Hf", 0.5784, 0.5544, 0.766], ["Hf", 0.3185, 0.1693, 0.7452], ["O", 0.3852, 0.3052, 0.8575], ["O", 0.8057, 0.8557, 0.7095], ["O", 0.6635, 0.3659, 0.9637], ["O", 0.0899, 0.8335, 0.8526], ["O", 0.8347, 0.9424, 0.7752], ["B", 0.768, 0.4108, 0.7074], ["O", 0.3833, 0.3029, 0.7035], ["O", 0.8633, 0.641, 0.8595], ["O", 0.6628, 0.333, 0.6521]]}, "structure_after_r2scan": {"lattice_angstrom": [[9.228, 5.328, 0.0], [-9.228, 5.328, 0.0], [0.0, 0.0, 44.41]], "sites_fractional": [["Si", 0.0013, 0.4994, 0.6163], ["Si", 0.1664, 0.8315, 0.619], ["Si", 0.0008, 0.0042, 0.6176], ["Si", 0.1665, 0.338, 0.6157], ["Si", 0.3376, 0.6729, 0.6183], ["Si", 0.3293, 0.1683, 0.6148], ["Si", 0.5035, 0.5034, 0.6179], ["Si", 0.6704, 0.8342, 0.6182], ["Si", 0.498, 0.0052, 0.6171], ["Si", 0.6677, 0.3351, 0.6156], ["Si", 0.837, 0.6707, 0.6168], ["Si", 0.8268, 0.1623, 0.6174], ["C", 0.1684, 0.6679, 0.6033], ["C", 0.3294, 0.9994, 0.603], ["C", 0.165, 0.17, 0.6022], ["C", 0.3365, 0.5048, 0.6038], ["C", 0.5042, 0.839, 0.6042], ["C", 0.4993, 0.3353, 0.6027], ["C", 0.669, 0.6684, 0.603], ["C", 0.8337, 0.9998, 0.6031], ["C", 0.6651, 0.1677, 0.6022], ["C", 0.8355, 0.5032, 0.603], ["C", 0.0032, 0.8372, 0.604], ["C", 0.9965, 0.3313, 0.6029], ["Si", 0.1672, 0.6672, 0.5608], ["Si", 0.3321, 0.9991, 0.5605], ["Si", 0.1659, 0.1669, 0.56], ["Si", 0.3343, 0.5012, 0.5608], ["Si", 0.5012, 0.8346, 0.5611], ["Si", 0.4998, 0.3339, 0.5603], ["Si", 0.6671, 0.667, 0.5606], ["Si", 0.8332, 0.9996, 0.5607], ["Si", 0.6662, 0.1663, 0.5602], ["Si", 0.8338, 0.5006, 0.5604], ["Si", 0.0009, 0.8342, 0.5609], ["Si", 0.9989, 0.3325, 0.5604], ["C", 0.1667, 0.5, 0.5463], ["C", 0.3333, 0.8333, 0.5463], ["C", 0.1667, 1.0, 0.5463], ["C", 0.3333, 0.3333, 0.5463], ["C", 0.5, 0.6667, 0.5463], ["C", 0.5, 0.1667, 0.5463], ["C", 0.6667, 0.5, 0.5463], ["C", 0.8333, 0.8333, 0.5463], ["C", 0.6667, 1.0, 0.5463], ["C", 0.8333, 0.3333, 0.5463], ["C", 0.0, 0.6667, 0.5463], ["C", 0.0, 0.1667, 0.5463], ["Si", 0.1667, 0.5, 0.5037], ["Si", 0.3333, 0.8333, 0.5037], ["Si", 0.1667, 1.0, 0.5037], ["Si", 0.3333, 0.3333, 0.5037], ["Si", 0.5, 0.6667, 0.5037], ["Si", 0.5, 0.1667, 0.5037], ["Si", 0.6667, 0.5, 0.5037], ["Si", 0.8333, 0.8333, 0.5037], ["Si", 0.6667, 1.0, 0.5037], ["Si", 0.8333, 0.3333, 0.5037], ["Si", 0.0, 0.6667, 0.5037], ["Si", 0.0, 0.1667, 0.5037], ["C", 0.1667, 0.6667, 0.4895], ["C", 0.3333, 0.0, 0.4895], ["C", 0.1667, 0.1667, 0.4895], ["C", 0.3333, 0.5, 0.4895], ["C", 0.5, 0.8333, 0.4895], ["C", 0.5, 0.3333, 0.4895], ["C", 0.6667, 0.6667, 0.4895], ["C", 0.8333, 0.0, 0.4895], ["C", 0.6667, 0.1667, 0.4895], ["C", 0.8333, 0.5, 0.4895], ["C", 0.0, 0.8333, 0.4895], ["C", 0.0, 0.3333, 0.4895], ["Si", 0.1667, 0.6667, 0.447], ["Si", 0.3333, 0.0, 0.447], ["Si", 0.1667, 0.1667, 0.447], ["Si", 0.3333, 0.5, 0.447], ["Si", 0.5, 0.8333, 0.447], ["Si", 0.5, 0.3333, 0.447], ["Si", 0.6667, 0.6667, 0.447], ["Si", 0.8333, 0.0, 0.447], ["Si", 0.6667, 0.1667, 0.447], ["Si", 0.8333, 0.5, 0.447], ["Si", 0.0, 0.8333, 0.447], ["Si", 0.0, 0.3333, 0.447], ["C", 1.0, 0.5, 0.4329], ["C", 0.1667, 0.8333, 0.4329], ["C", 0.0, 0.0, 0.4329], ["C", 0.1667, 0.3333, 0.4329], ["C", 0.3333, 0.6667, 0.4329], ["C", 0.3333, 0.1667, 0.4329], ["C", 0.5, 0.5, 0.4329], ["C", 0.6667, 0.8333, 0.4329], ["C", 0.5, 1.0, 0.4329], ["C", 0.6667, 0.3333, 0.4329], ["C", 0.8333, 0.6667, 0.4329], ["C", 0.8333, 0.1667, 0.4329], ["Si", 1.0, 0.5, 0.3903], ["Si", 0.1667, 0.8333, 0.3903], ["Si", 0.0, 0.0, 0.3903], ["Si", 0.1667, 0.3333, 0.3903], ["Si", 0.3333, 0.6667, 0.3903], ["Si", 0.3333, 0.1667, 0.3903], ["Si", 0.5, 0.5, 0.3903], ["Si", 0.6667, 0.8333, 0.3903], ["Si", 0.5, 1.0, 0.3903], ["Si", 0.6667, 0.3333, 0.3903], ["Si", 0.8333, 0.6667, 0.3903], ["Si", 0.8333, 0.1667, 0.3903], ["C", 0.1667, 0.6667, 0.3761], ["C", 0.3333, 0.0, 0.3761], ["C", 0.1667, 0.1667, 0.3761], ["C", 0.3333, 0.5, 0.3761], ["C", 0.5, 0.8333, 0.3761], ["C", 0.5, 0.3333, 0.3761], ["C", 0.6667, 0.6667, 0.3761], ["C", 0.8333, 0.0, 0.3761], ["C", 0.6667, 0.1667, 0.3761], ["C", 0.8333, 0.5, 0.3761], ["C", 0.0, 0.8333, 0.3761], ["C", 0.0, 0.3333, 0.3761], ["H", 0.1667, 0.6667, 0.352], ["H", 0.3333, 0.0, 0.352], ["H", 0.1667, 0.1667, 0.352], ["H", 0.3333, 0.5, 0.352], ["H", 0.5, 0.8333, 0.352], ["H", 0.5, 0.3333, 0.352], ["H", 0.6667, 0.6667, 0.352], ["H", 0.8333, 0.0, 0.352], ["H", 0.6667, 0.1667, 0.352], ["H", 0.8333, 0.5, 0.352], ["H", 0.0, 0.8333, 0.352], ["H", 0.0, 0.3333, 0.352], ["Si", 1.0, 0.4977, 0.9995], ["Si", 0.1602, 0.8242, 0.999], ["Si", 0.9974, 0.9953, 0.0002], ["Si", 0.1658, 0.3291, 0.9998], ["Si", 0.33, 0.6647, 0.998], ["Si", 0.3369, 0.1671, 0.0022], ["Si", 0.5031, 0.4987, 0.9999], ["Si", 0.6695, 0.8302, 0.9997], ["Si", 0.4988, 0.9972, 0.0066], ["Si", 0.6654, 0.3383, 0.999], ["Si", 0.827, 0.6595, 0.999], ["Si", 0.8348, 0.1608, 0.9986], ["C", 0.1657, 0.6633, 0.0142], ["C", 0.3301, 0.9942, 0.014], ["C", 0.1659, 0.163, 0.0145], ["C", 0.3332, 0.4989, 0.0123], ["C", 0.4999, 0.8301, 0.0131], ["C", 0.5001, 0.3319, 0.0157], ["C", 0.6659, 0.6658, 0.0151], ["C", 0.8329, 0.9978, 0.0145], ["C", 0.6674, 0.1668, 0.0116], ["C", 0.8348, 0.4979, 0.0142], ["C", 0.9967, 0.8286, 0.0131], ["C", 0.9983, 0.3296, 0.0134], ["Si", 0.1658, 0.6654, 0.0564], ["Si", 0.3321, 0.9984, 0.0573], ["Si", 0.1662, 0.1664, 0.0567], ["Si", 0.3331, 0.4997, 0.0558], ["Si", 0.4996, 0.8319, 0.0569], ["Si", 0.5004, 0.334, 0.0571], ["Si", 0.667, 0.6667, 0.0567], ["Si", 0.8339, 0.9996, 0.0566], ["Si", 0.6675, 0.1677, 0.0566], ["Si", 0.8337, 0.5001, 0.0563], ["Si", 0.9985, 0.8315, 0.0561], ["Si", 0.9997, 0.3325, 0.0562], ["C", 0.1667, 0.5, 0.0707], ["C", 0.3333, 0.8333, 0.0707], ["C", 0.1667, 1.0, 0.0707], ["C", 0.3333, 0.3333, 0.0707], ["C", 0.5, 0.6667, 0.0707], ["C", 0.5, 0.1667, 0.0707], ["C", 0.6667, 0.5, 0.0707], ["C", 0.8333, 0.8333, 0.0707], ["C", 0.6667, 1.0, 0.0707], ["C", 0.8333, 0.3333, 0.0707], ["C", 0.0, 0.6667, 0.0707], ["C", 0.0, 0.1667, 0.0707], ["Si", 0.1667, 0.5, 0.1134], ["Si", 0.3333, 0.8333, 0.1134], ["Si", 0.1667, 1.0, 0.1134], ["Si", 0.3333, 0.3333, 0.1134], ["Si", 0.5, 0.6667, 0.1134], ["Si", 0.5, 0.1667, 0.1134], ["Si", 0.6667, 0.5, 0.1134], ["Si", 0.8333, 0.8333, 0.1134], ["Si", 0.6667, 1.0, 0.1134], ["Si", 0.8333, 0.3333, 0.1134], ["Si", 0.0, 0.6667, 0.1134], ["Si", 0.0, 0.1667, 0.1134], ["C", 0.1667, 0.6667, 0.1276], ["C", 0.3333, 0.0, 0.1276], ["C", 0.1667, 0.1667, 0.1276], ["C", 0.3333, 0.5, 0.1276], ["C", 0.5, 0.8333, 0.1276], ["C", 0.5, 0.3333, 0.1276], ["C", 0.6667, 0.6667, 0.1276], ["C", 0.8333, 0.0, 0.1276], ["C", 0.6667, 0.1667, 0.1276], ["C", 0.8333, 0.5, 0.1276], ["C", 0.0, 0.8333, 0.1276], ["C", 0.0, 0.3333, 0.1276], ["Si", 0.1667, 0.6667, 0.1701], ["Si", 0.3333, 0.0, 0.1701], ["Si", 0.1667, 0.1667, 0.1701], ["Si", 0.3333, 0.5, 0.1701], ["Si", 0.5, 0.8333, 0.1701], ["Si", 0.5, 0.3333, 0.1701], ["Si", 0.6667, 0.6667, 0.1701], ["Si", 0.8333, 0.0, 0.1701], ["Si", 0.6667, 0.1667, 0.1701], ["Si", 0.8333, 0.5, 0.1701], ["Si", 0.0, 0.8333, 0.1701], ["Si", 0.0, 0.3333, 0.1701], ["C", 1.0, 0.5, 0.1841], ["C", 0.1667, 0.8333, 0.1841], ["C", 0.0, 0.0, 0.1841], ["C", 0.1667, 0.3333, 0.1841], ["C", 0.3333, 0.6667, 0.1841], ["C", 0.3333, 0.1667, 0.1841], ["C", 0.5, 0.5, 0.1841], ["C", 0.6667, 0.8333, 0.1841], ["C", 0.5, 1.0, 0.1841], ["C", 0.6667, 0.3333, 0.1841], ["C", 0.8333, 0.6667, 0.1841], ["C", 0.8333, 0.1667, 0.1841], ["Si", 1.0, 0.5, 0.2268], ["Si", 0.1667, 0.8333, 0.2268], ["Si", 0.0, 0.0, 0.2268], ["Si", 0.1667, 0.3333, 0.2268], ["Si", 0.3333, 0.6667, 0.2268], ["Si", 0.3333, 0.1667, 0.2268], ["Si", 0.5, 0.5, 0.2268], ["Si", 0.6667, 0.8333, 0.2268], ["Si", 0.5, 1.0, 0.2268], ["Si", 0.6667, 0.3333, 0.2268], ["Si", 0.8333, 0.6667, 0.2268], ["Si", 0.8333, 0.1667, 0.2268], ["C", 0.1667, 0.6667, 0.241], ["C", 0.3333, 0.0, 0.241], ["C", 0.1667, 0.1667, 0.241], ["C", 0.3333, 0.5, 0.241], ["C", 0.5, 0.8333, 0.241], ["C", 0.5, 0.3333, 0.241], ["C", 0.6667, 0.6667, 0.241], ["C", 0.8333, 0.0, 0.241], ["C", 0.6667, 0.1667, 0.241], ["C", 0.8333, 0.5, 0.241], ["C", 0.0, 0.8333, 0.241], ["C", 0.0, 0.3333, 0.241], ["H", 0.1667, 0.6667, 0.2651], ["H", 0.3333, 0.0, 0.2651], ["H", 0.1667, 0.1667, 0.2651], ["H", 0.3333, 0.5, 0.2651], ["H", 0.5, 0.8333, 0.2651], ["H", 0.5, 0.3333, 0.2651], ["H", 0.6667, 0.6667, 0.2651], ["H", 0.8333, 0.0, 0.2651], ["H", 0.6667, 0.1667, 0.2651], ["H", 0.8333, 0.5, 0.2651], ["H", 0.0, 0.8333, 0.2651], ["H", 0.0, 0.3333, 0.2651], ["O", 0.5954, 0.9807, 0.7765], ["O", 0.3257, 0.6789, 0.9617], ["O", 0.1235, 0.0646, 0.72], ["Hf", 0.7845, 0.0155, 0.6895], ["O", 0.9699, 0.7787, 0.7918], ["O", 0.848, 0.6789, 0.6543], ["O", 0.8021, 0.6445, 0.7545], ["O", 0.1528, 0.8096, 0.9626], ["O", 0.7612, 0.5247, 0.6995], ["O", 0.6504, 0.4942, 0.9204], ["Hf", 0.5481, 0.8445, 0.8692], ["Hf", 0.9906, 0.6517, 0.6868], ["O", 0.1594, 0.0353, 0.7741], ["O", 0.3482, 0.6928, 0.6547], ["Hf", 0.5339, 0.0926, 0.8048], ["O", 0.8342, 0.3022, 0.9077], ["B", 0.3936, 0.4284, 0.7097], ["Hf", 0.4942, 0.1976, 0.677], ["O", 0.3196, 0.1727, 0.6522], ["O", 0.765, 0.0987, 0.7269], ["O", 0.9091, 0.4297, 0.7073], ["O", 0.553, 0.9527, 0.8338], ["B", 0.4234, 0.228, 0.8355], ["O", 0.0662, 0.6451, 0.8884], ["Hf", 0.1556, 0.175, 0.6821], ["Hf", 0.8856, 0.8347, 0.8595], ["O", 0.3638, 0.6681, 0.8685], ["O", 0.6766, 0.3282, 0.8713], ["O", 0.1969, 0.0124, 0.9083], ["Hf", 0.1639, 0.1967, 0.8737], ["O", 0.0146, 0.4955, 0.9621], ["O", 0.125, 0.5861, 0.8213], ["Hf", 0.5641, 0.0367, 0.7347], ["O", 0.3499, 0.0815, 0.8298], ["O", 0.3369, 0.1597, 0.9659], ["Hf", 0.6636, 0.8673, 0.7989], ["O", 0.6606, 0.9501, 0.9044], ["O", 0.5431, 0.3026, 0.8189], ["Hf", 0.9581, 0.8825, 0.7455], ["O", 0.4084, 0.3489, 0.763], ["B", 0.0072, 0.6902, 0.8673], ["O", 0.6463, 0.27, 0.712], ["Hf", 0.0849, 0.4212, 0.6874], ["O", 0.4545, 0.1259, 0.9095], ["Hf", 0.997, 0.3316, 0.9338], ["O", 0.911, 0.3984, 0.8582], ["Hf", 0.1529, 0.5278, 0.863], ["O", 0.5317, 0.6751, 0.7836], ["O", 0.1646, 0.8165, 0.6568], ["Hf", 0.6814, 0.6595, 0.6827], ["O", 0.9956, 0.9989, 0.9629], ["O", 0.8683, 0.8624, 0.9007], ["B", 0.8091, 0.3413, 0.8808], ["O", 0.5299, 0.4979, 0.9644], ["O", 0.0369, 0.7829, 0.7197], ["Hf", 0.5131, 0.3249, 0.8994], ["O", 0.3845, 0.0379, 0.7082], ["O", 0.4758, 0.0176, 0.654], ["O", 0.8013, 0.1395, 0.6534], ["O", 0.1551, 0.6444, 0.7686], ["O", 0.722, 0.5615, 0.8021], ["Hf", 0.1848, 0.1462, 0.9402], ["B", 0.0718, 0.5888, 0.7939], ["Hf", 0.7669, 0.4177, 0.8273], ["O", 0.2949, 0.8737, 0.7911], ["O", 0.3586, 0.8296, 0.7412], ["O", 0.0047, 0.4959, 0.6532], ["O", 0.3115, 0.2992, 0.9099], ["O", 0.6975, 0.8159, 0.8442], ["O", 0.7379, 0.2403, 0.809], ["O", 0.1534, 0.3096, 0.9629], ["B", 0.323, 0.0013, 0.909], ["O", 0.1691, 0.6349, 0.6998], ["B", 0.6632, 0.5024, 0.9523], ["O", 0.4815, 0.136, 0.7637], ["B", 0.2736, 0.7824, 0.766], ["O", 0.0096, 0.0209, 0.6547], ["O", 0.5247, 0.5166, 0.6548], ["Hf", 0.1898, 0.6911, 0.9324], ["O", 0.3204, 0.8715, 0.9097], ["O", 0.7973, 0.6322, 0.9632], ["O", 0.165, 0.3425, 0.6527], ["O", 0.265, 0.421, 0.7064], ["B", 0.8558, 0.6344, 0.7839], ["Hf", 0.3425, 0.8251, 0.6869], ["O", 0.8428, 0.1535, 0.9613], ["O", 0.0188, 0.1598, 0.9117], ["Hf", 0.1561, 0.9259, 0.811], ["Hf", 0.8113, 0.9644, 0.9314], ["O", 0.9948, 0.2051, 0.6966], ["O", 0.6858, 0.8252, 0.6554], ["O", 0.0494, 0.029, 0.8446], ["O", 0.5249, 0.5493, 0.718], ["O", 0.1481, 0.3452, 0.8549], ["O", 0.6807, 0.8408, 0.9634], ["O", 0.1518, 0.4937, 0.9111], ["O", 0.5529, 0.9058, 0.6984], ["O", 0.921, 0.5364, 0.7912], ["Hf", 0.5812, 0.5414, 0.7658], ["Hf", 0.3208, 0.1536, 0.7447], ["O", 0.3834, 0.2841, 0.8584], ["O", 0.8082, 0.846, 0.7093], ["O", 0.664, 0.3652, 0.9633], ["O", 0.0868, 0.8183, 0.8521], ["O", 0.8322, 0.9184, 0.776], ["B", 0.7688, 0.4012, 0.7069], ["O", 0.3867, 0.293, 0.7038], ["O", 0.8608, 0.6276, 0.8598], ["O", 0.6602, 0.3279, 0.652]]}, "definitions": "The barrier for holes is the channel's valence edge less the insulator's, and that for electrons is the insulator's conduction edge less the channel's. By our own rule, the glass's valence edge passes over one filled level for every 20 anions, which in oxides usually puts it 0.2 to 0.7 eV under the highest, and with nitrogen can put it further. Its conduction edge passes over up to as many empty levels that are spread over fewer than ten atoms.", "run_times": ["r²SCAN and HSE06 on the channel's crystal (8 atoms): 8 s on 16 vCPUs (Intel Xeon).", "melt, quench and vibrations of the glass with PET-MAD, 6 runs (114 atoms): 2,538 to 2,713 s each on 4 vCPUs (AMD EPYC).", "r²SCAN relaxation of the glass in the DFT code, 6 runs (114 atoms): 170 to 969 s each on 16 vCPUs (AMD EPYC, Intel Xeon).", "levels of the glass in the DFT code, once with HSE06 and twice with dielectric-dependent PBE0, 6 runs (114 atoms): 505 to 909 s each on 16 vCPUs (AMD EPYC, Intel Xeon).", "melt and quench of the insulator on the channel with PET-MAD, 10 runs (277 atoms): 1,124 to 2,209 s each on 16 vCPUs (AMD EPYC, Intel Xeon).", "r²SCAN relaxation of the stack in the DFT code, 10 runs (373 atoms): 252 to 742 s each on 16 vCPUs (Intel Xeon)."]}